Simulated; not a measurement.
{"formula": "CsAgFe2I8", "space_group": "P-3", "property": "effective masses", "method": {"name": "r²SCAN+U+rVV10 without spin–orbit coupling or phonons, as the bare bands' conductivity masses, averaged over each edge's carriers at 300 K", "program": "The DFT code and BoltzTraP2 26.3.1"}, "notes": ["A carrier's mass is the harmonic mean over directions.", "The distance to the next band is the least at one k-point, among the states within 0.1 eV of the edge.", "The masses are averaged over magnetic domains.", "Spin–orbit coupling on its heavy atoms can change the masses markedly.", "The moments are held in their order, which a real crystal may have lost at 300 K. Another order, even of nearly the same energy, can halve or double a heavy mass.", "These masses can depend strongly on the U, and with the same U two codes differed by a quarter in one of our tests. Real carriers in such a crystal may hop as small polarons, which are left out.", "The remaining notes are on the crystal's structure and ground state.", "In our tests on five chlorides and bromides, the gap in r²SCAN with a U was up to 1.5 eV too narrow.", "With spin–orbit coupling a gap in r²SCAN+U+rVV10 is usually too narrow, so it needn't be nearer the real one than the gap without.", "r²SCAN+U+rVV10 can choose the wrong magnetic order, or give one to a crystal that really has none."], "caution": "Some of these results are doubtful; see the notes after them.", "values": {"electron_mass_mₑ": 9.6, "electron_masses_by_direction_mₑ": {"in the ab plane": 12, "along c": 6.8}, "electron_density_of_states_mass_mₑ": 12, "effective_density_of_conduction_states_at_300_K_per_cm3": 1e+21, "distance_to_the_next_conduction_band_of_its_spin_eV": 0.0, "hole_mass_mₑ": 3.0, "hole_masses_by_direction_mₑ": {"in the ab plane": 3.9, "along c": 2.1}, "hole_density_of_states_mass_mₑ": 4.1, "effective_density_of_valence_states_at_300_K_per_cm3": 2.1e+20, "distance_to_the_next_valence_band_of_its_spin_eV": 0.02}, "structure": {"cell": {"a": 7.237, "c": 10.283}, "sites": [["Cs", "1a", 0, 0, 0], ["Ag", "1b", 0, 0, 0.5], ["Fe", "2d", "1/3", "2/3", 0.2524], ["I", "2d", "1/3", "2/3", 0.004], ["I", "6g", -0.0064, 0.3308, 0.3277]], "relaxed_in": "r²SCAN+U+rVV10 (U = 2.5 eV on Fe)", "starting_structure": "a calculated one from the Alexandria database"}, "ground_state": {"method": "r²SCAN+U+rVV10", "program": "dft", "energy_above_hull_meV_per_atom": 38, "magnetic_order": "antiferromagnetic"}, "notes_on_the_results": {"notes": ["HSE06 puts a band edge in another valley, so the masses may differ from these.", "The magnetic cell is twice as large as the crystal's primitive cell. That folds the bands, so the next band can be the same one, brought from another wavevector.", "The remaining notes are on the crystal's structure and ground state.", "In its magnetic order, a distortion shifts atoms by up to 0.01 Å, which is averaged out in the structure that is given.", "The ground state's band edges weren't searched for again with spin–orbit coupling, so its gap with that may be too wide."], "on_the_method": {"known_error": "We have no test on magnets or on bands as narrow as its electrons' and holes', whose masses depend strongly on the functional and the U, and whose real carriers often hop as small polarons."}}, "run_times": {"this_property": ["r²SCAN+U+rVV10 single point with band energies, 6 runs (24 atoms, 72 k-points, spin-polarised): from 89 s (bands at 31 k-points) to 12 min (bands at 320 k-points) on 16 vCPUs, summing to 38 min.", "BoltzTraP2, band interpolation and Boltzmann transport (24 atoms, 26 bands, 509 irreducible k-points): 5 s on 4 vCPUs (Intel Xeon).", "Together these used 10 vCPU-hours."]}}